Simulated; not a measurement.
{"material": "amorphous SiO₂/largely crystalline HfO₂ with an oxide layer of 50% Pa and 50% Ta, at 3.6×10¹⁴ cations/cm²", "family": "thinner and thicker dipole layers between amorphous silica and largely crystalline hafnia", "design": {"dopant": "Ta", "codopant": "Pa", "share": 50, "cations": 4}, "added_cations_1e14_per_cm2": {"Pa": 1.81, "Ta": 1.81}, "method": "Learned potentials made this structure. NEP89 quenched the two films, and PET-MAD relaxed them, and then, with every mass set to 25 u, melted the middle of the stack at 5000 K, held it at 3200 K for 4.5 ps, cooled it to 1400 K in 9 ps and then to 100 K, and relaxed it. r²SCAN at 500 eV (PAW, Γ point, dipole correction) then relaxed it for up to 12 steps, towards 0.12 eV/Å. Atoms tagged 0 stayed where the potentials put them, and those tagged 2 moved as one body. The undoped stacks' and crystalline oxides' values were calculated beforehand in the DFT code, with the same PAW files. A threshold shift is the vacuum step of a blank, which is the same stack with a layer of HfO₂, less this stack's. The blank's layer has as many cations as this one. What HSE06 adds to the blank is taken from a blank with eight. No cell was tested for whether bonds still join the silica to the hafnia.", "check_against_measurements": "At this dose the method failed its check. With La, Al and Y, mean shifts from the blank were 0.165 V off, where predicting no shift gives 0.166, though the three came out in the measured order. From the stack with no layer, which wasn't the check's zero, they were 0.05 V off. The measured values were interpolated or scaled from other doses, and the other elements and quantities are unchecked at this one. No measured shift was compared for Pa. Measured with Ta alone, in other stacks: about +0.1 V from a cap of unknown dose (Sato et al., VLSI Symposium 2008).", "limits": "There is no silicon channel, gate metal or fixed charge, and the layer was put at the interface by hand. The potentials have no explicit long-range electrostatics. PET-MAD's energies favour large dipoles more than r²SCAN's do, so it probably exaggerates differences between layers. The slab's free faces can set its gap. The melt's height is fixed by an assumed volume for each oxide, which the added thickness mostly repeats.", "note": "This is one small glass. Its step scatters from glass to glass by 0.6 to 1.2 V, depending on the layer, so only the mean of many is a prediction. A state's shares are as the DFT code divides it among the atoms, and another division would give other shares.", "zero_of_the_shifts": "The blank only adds HfO₂ to HfO₂, which should shift nothing, yet its vacuum step lies 0.21 ± 0.05 V from that of the stack with no layer, for an unknown cause. So the zero of these shifts is unsure by about that much, and those from the blank were mostly more negative than the measured ones.", "threshold_shift_of_all_cells_V": {"mean": -0.216, "standard_error": 0.064, "cells": 125, "mean_from_the_stack_with_no_layer": -0.003}, "r2SCAN": {"vacuum_step_hafnia_less_silica_eV": -0.915, "slab_gap_eV": 2.952, "highest_filled_state_shares": {"O": 0.95, "Si": 0.0, "Hf": 0.05, "Ta": 0.0, "Pa": 0.0}, "lowest_empty_state_shares": {"O": 0.1, "Si": 0.0, "Hf": 0.01, "Ta": 0.0, "Pa": 0.89}, "threshold_shift_V": -0.656, "largest_force_left_eV_per_angstrom": 0.086, "dopants": {"Pa": {"effective_coordination_number": 5.04, "oxygen_bond_angstrom": 2.171, "share_of_its_oxygens_on_Si": 0.33, "share_of_its_oxygens_on_Hf": 0.67}, "Ta": {"effective_coordination_number": 4.81, "oxygen_bond_angstrom": 1.926, "share_of_its_oxygens_on_Si": 0.3, "share_of_its_oxygens_on_Hf": 0.7}}, "Si_O_Si_bridges": 43, "oxygens_on_one_Si": 10, "O_O_bonds": 0}, "structure_from_the_learned_potentials": {"cell_angstrom": [10.5, 10.5, 28.0], "elements": "O O O O O Si Si O O O O O O O Si O O Si O O O Si Si Si Si O O Si O O O Si O Si O O O O O O O Si O O O Si O Si O O Si Si O O Si O Si O O Si Si O O O Si O Si O O Si O Si Hf Hf Hf Hf Hf O O O O Hf O O Hf O Hf Hf Hf O O O O Hf O Hf O O O O O O O O O O O O O O O Hf Hf O Hf O Hf O O O Hf O Hf O O O O Hf O Hf O Hf Hf Hf O O O O O O O O O Hf O Ta Ta O O Pa O O O O O O Pa O", "tags": "11101111001111100001111010001011000001101101100001000001001011000110000121212121212221212211122211122221221121121221221211112211111121221221221111111111111111", "positions_angstrom": [[9.651, 5.274, 14.046], [2.729, 7.696, 10.492], [1.981, 4.367, 9.962], [6.349, 4.383, 5.686], [6.946, 8.881, 9.295], [3.558, 6.826, 11.665], [2.022, 4.114, 11.555], [5.041, 6.316, 11.206], [3.03, 7.819, 6.038], [0.044, 4.913, 8.416], [10.044, 0.316, 9.987], [8.266, 1.954, 11.631], [8.045, 9.878, 11.451], [7.248, 4.664, 11.205], [4.975, 10.259, 15.298], [4.617, 9.996, 6.207], [5.6, 1.878, 5.692], [1.66, 4.864, 8.473], [2.139, 3.711, 7.44], [2.806, 5.417, 12.073], [7.54, 7.264, 11.316], [7.697, 3.172, 10.696], [2.526, 8.941, 9.432], [7.954, 4.515, 5.95], [6.569, 6.087, 10.729], [3.749, 8.804, 8.387], [10.024, 2.492, 7.372], [2.183, 3.877, 5.82], [6.338, 2.677, 9.984], [4.959, 3.397, 7.766], [4.361, 6.178, 15.657], [0.147, 3.99, 13.996], [3.728, 3.622, 5.39], [8.817, 10.15, 6.086], [9.662, 0.844, 5.355], [1.021, 2.878, 5.224], [1.15, 9.013, 8.385], [5.382, 1.062, 14.44], [6.519, 6.312, 9.114], [2.187, 6.271, 7.878], [0.701, 3.927, 12.451], [3.294, 1.202, 10.849], [5.723, 0.973, 8.165], [9.466, 8.365, 9.767], [2.533, 10.367, 10.29], [6.803, 7.678, 8.237], [1.872, 5.429, 5.411], [10.202, 9.527, 8.869], [5.679, 7.827, 7.068], [4.319, 0.838, 12.022], [5.149, 3.364, 6.138], [10.038, 2.383, 5.744], [9.385, 9.998, 7.588], [8.171, 4.303, 7.566], [5.798, 0.552, 6.583], [3.818, 1.984, 9.561], [9.48, 3.697, 8.314], [8.848, 3.365, 5.204], [9.997, 2.581, 14.46], [4.233, 8.568, 6.873], [8.02, 8.582, 10.511], [9.01, 3.282, 9.762], [7.244, 10.468, 6.203], [8.555, 5.945, 5.434], [9.135, 7.288, 6.153], [2.732, 2.594, 11.747], [5.238, 2.299, 8.894], [8.223, 7.359, 7.512], [0.26, 7.228, 6.331], [1.817, 6.752, 6.366], [8.934, 8.699, 5.352], [9.165, 0.567, 11.384], [0.932, 1.327, 22.36], [4.29, 4.835, 18.391], [3.526, 3.078, 21.275], [10.001, 8.235, 18.631], [8.775, 6.577, 21.252], [3.912, 3.05, 19.215], [2.41, 4.826, 20.979], [5.598, 8.792, 14.868], [7.655, 4.828, 20.967], [2.3, 3.236, 16.507], [4.897, 3.082, 22.748], [7.339, 10.072, 22.785], [6.191, 1.326, 22.371], [4.241, 3.72, 16.562], [3.527, 6.579, 21.272], [10.237, 1.326, 18.64], [8.773, 10.077, 21.251], [2.084, 3.075, 22.796], [7.055, 6.319, 15.291], [9.213, 6.482, 19.236], [3.515, 10.057, 19.072], [6.192, 4.827, 22.368], [10.142, 3.077, 22.727], [0.936, 4.825, 22.362], [3.38, 9.941, 15.102], [8.832, 10.078, 19.084], [7.636, 10.212, 15.634], [4.936, 1.334, 20.789], [4.937, 8.328, 20.788], [7.34, 6.577, 22.782], [2.082, 6.578, 22.788], [6.232, 4.819, 17.672], [7.656, 8.327, 20.964], [10.184, 1.331, 20.77], [9.43, 4.846, 17.028], [2.722, 2.268, 14.616], [10.184, 8.331, 20.772], [6.581, 1.936, 18.115], [2.988, 1.398, 17.294], [6.193, 8.325, 22.366], [7.769, 3.518, 17.466], [7.34, 3.078, 22.784], [0.936, 8.328, 22.359], [4.061, 6.676, 19.143], [3.525, 10.08, 21.271], [4.896, 10.08, 22.743], [3.645, 7.691, 12.992], [2.081, 10.078, 22.792], [5.731, 4.702, 15.432], [1.492, 7.513, 15.032], [4.705, 1.255, 18.626], [6.024, 10.147, 19.184], [10.143, 6.578, 22.726], [4.896, 6.579, 22.748], [9.088, 3.136, 19.14], [4.869, 8.501, 18.579], [3.442, 8.378, 17.09], [3.5, 7.754, 14.974], [6.554, 8.364, 17.413], [0.155, 4.906, 18.588], [8.773, 3.078, 21.252], [2.334, 10.065, 17.036], [2.408, 1.33, 20.977], [10.184, 4.826, 20.774], [5.021, 3.769, 13.68], [2.411, 8.331, 20.978], [4.934, 4.832, 20.789], [0.781, 9.996, 18.361], [10.14, 10.083, 22.725], [7.655, 1.327, 20.973], [8.959, 1.367, 17.093], [7.33, 0.017, 17.695], [7.252, 3.393, 15.62], [4.155, 2.154, 13.514], [7.381, 8.113, 15.599], [8.97, 8.161, 16.935], [2.237, 4.809, 17.892], [9.545, 0.541, 14.807], [10.053, 0.392, 12.724], [0.655, 6.849, 17.698], [8.954, 8.186, 14.501], [5.239, 0.078, 16.865], [0.795, 2.827, 17.913], [0.717, 10.48, 15.753], [10.274, 6.574, 15.601], [1.23, 4.422, 15.163]]}, "structure_after_r2SCAN": {"cell_angstrom": [10.5, 10.5, 28.0], "elements": "O O O O O Si Si O O O O O O O Si O O Si O O O Si Si Si Si O O Si O O O Si O Si O O O O O O O Si O O O Si O Si O O Si Si O O Si O Si O O Si Si O O O Si O Si O O Si O Si Hf Hf Hf Hf Hf O O O O Hf O O Hf O Hf Hf Hf O O O O Hf O Hf O O O O O O O O O O O O O O O Hf Hf O Hf O Hf O O O Hf O Hf O O O O Hf O Hf O Hf Hf Hf O O O O O O O O O Hf O Ta Ta O O Pa O O O O O O Pa O", "tags": "11101111001111100001111010001011000001101101100001000001001011000110000121212121212221212211122211122221221121121221221211112211111121221221221111111111111111", "positions_angstrom": [[9.707, 5.275, 13.975], [2.714, 7.656, 10.444], [2.014, 4.372, 9.949], [6.349, 4.383, 5.686], [6.948, 8.884, 9.289], [3.571, 6.821, 11.613], [2.056, 4.118, 11.535], [5.033, 6.256, 11.157], [3.03, 7.819, 6.038], [0.044, 4.913, 8.416], [10.036, 0.328, 9.954], [8.247, 1.946, 11.609], [8.054, 9.881, 11.435], [7.27, 4.667, 11.184], [5.099, 10.322, 15.166], [4.617, 9.996, 6.207], [5.6, 1.878, 5.692], [1.66, 4.864, 8.473], [2.139, 3.711, 7.44], [2.8, 5.437, 12.076], [7.521, 7.27, 11.309], [7.684, 3.168, 10.681], [2.52, 8.93, 9.425], [7.954, 4.515, 5.95], [6.574, 6.078, 10.709], [3.749, 8.804, 8.387], [10.024, 2.492, 7.372], [2.183, 3.877, 5.82], [6.3, 2.687, 10.0], [4.959, 3.397, 7.766], [4.525, 6.267, 15.447], [0.194, 3.984, 13.943], [3.728, 3.622, 5.39], [8.817, 10.15, 6.086], [9.662, 0.844, 5.355], [1.021, 2.878, 5.224], [1.15, 9.013, 8.385], [5.512, 1.135, 14.327], [6.53, 6.309, 9.099], [2.187, 6.271, 7.878], [0.718, 3.894, 12.389], [3.307, 1.187, 10.823], [5.723, 0.973, 8.165], [9.47, 8.364, 9.768], [2.527, 10.347, 10.298], [6.803, 7.678, 8.237], [1.872, 5.429, 5.411], [10.202, 9.527, 8.869], [5.679, 7.827, 7.068], [4.384, 0.844, 11.95], [5.149, 3.364, 6.138], [10.038, 2.383, 5.744], [9.385, 9.998, 7.588], [8.171, 4.303, 7.566], [5.798, 0.552, 6.583], [3.787, 1.956, 9.511], [9.48, 3.697, 8.314], [8.848, 3.365, 5.204], [10.091, 2.561, 14.41], [4.233, 8.568, 6.873], [8.02, 8.581, 10.505], [8.998, 3.257, 9.747], [7.244, 10.468, 6.203], [8.555, 5.945, 5.434], [9.135, 7.288, 6.153], [2.784, 2.605, 11.71], [5.222, 2.295, 8.891], [8.223, 7.359, 7.512], [0.26, 7.228, 6.331], [1.817, 6.752, 6.366], [8.934, 8.699, 5.352], [9.161, 0.577, 11.344], [1.09, 1.399, 22.214], [4.447, 4.912, 18.273], [3.684, 3.149, 21.129], [10.162, 8.298, 18.485], [8.933, 6.649, 21.105], [4.068, 3.124, 19.072], [2.568, 4.898, 20.833], [5.737, 8.869, 14.725], [7.813, 4.9, 20.821], [2.442, 3.32, 16.399], [5.055, 3.153, 22.602], [7.497, 10.143, 22.639], [6.349, 1.397, 22.225], [4.384, 3.838, 16.43], [3.685, 6.651, 21.126], [10.382, 1.386, 18.502], [8.931, 10.149, 21.104], [2.242, 3.146, 22.65], [7.237, 6.399, 15.156], [9.376, 6.552, 19.091], [3.67, 10.128, 18.922], [6.35, 4.899, 22.222], [10.3, 3.148, 22.58], [1.094, 4.896, 22.215], [3.505, 10.008, 14.974], [8.98, 10.134, 18.93], [7.747, 10.291, 15.515], [5.094, 1.405, 20.643], [5.095, 8.399, 20.642], [7.498, 6.649, 22.636], [2.24, 6.649, 22.642], [6.39, 4.907, 17.535], [7.814, 8.398, 20.818], [10.342, 1.402, 20.624], [9.575, 4.915, 16.893], [2.866, 2.352, 14.528], [10.342, 8.403, 20.626], [6.725, 2.012, 17.958], [3.147, 1.492, 17.168], [6.351, 8.396, 22.22], [7.905, 3.613, 17.319], [7.498, 3.15, 22.638], [1.094, 8.4, 22.213], [4.21, 6.756, 18.996], [3.683, 10.152, 21.125], [5.054, 10.152, 22.597], [3.722, 7.763, 12.876], [2.239, 10.149, 22.646], [5.863, 4.772, 15.277], [1.598, 7.49, 14.886], [4.856, 1.344, 18.493], [6.175, 10.22, 19.052], [10.301, 6.65, 22.58], [5.054, 6.65, 22.602], [9.227, 3.194, 18.985], [5.015, 8.572, 18.447], [3.589, 8.44, 16.952], [3.58, 7.82, 14.854], [6.702, 8.441, 17.272], [0.302, 4.977, 18.457], [8.931, 3.15, 21.106], [2.508, 10.149, 16.953], [2.566, 1.401, 20.83], [10.342, 4.897, 20.628], [5.166, 3.821, 13.538], [2.569, 8.402, 20.832], [5.092, 4.904, 20.642], [0.942, 10.066, 18.259], [10.298, 10.155, 22.579], [7.813, 1.398, 20.827], [9.12, 1.387, 16.938], [7.459, 0.102, 17.578], [7.383, 3.475, 15.482], [4.273, 2.217, 13.404], [7.494, 8.197, 15.471], [9.117, 8.17, 16.794], [2.382, 4.877, 17.791], [9.675, 0.504, 14.757], [10.079, 0.421, 12.661], [0.789, 6.903, 17.522], [9.114, 8.353, 14.405], [5.359, 0.131, 16.738], [0.938, 2.885, 17.777], [0.89, 10.545, 15.678], [10.346, 6.632, 15.463], [1.292, 4.461, 15.074]]}, "run_times": ["melt and quench of 2 cells with the learned potential PET-MAD, 64 runs (158 atoms): 1,996 to 6,061 s each on 4 vCPUs (AMD EPYC, Intel Xeon).", "r²SCAN relaxation, 128 runs (158 atoms): 222 to 3,724 s each on 16 vCPUs (AMD EPYC, Intel Xeon).", "HSE06 single point, 4 runs (158 atoms): 370 to 707 s each on 16 vCPUs (AMD EPYC, Intel Xeon)."]}